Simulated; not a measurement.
{"formula": "CeYGa3", "space_group": "Cmcm", "property": "relaxed structure and formation energy", "method": {"name": "r²SCAN", "program": "dft", "known_error": "On alloys and other crystals with few anions or none in our tests, it missed measured formation enthalpies by 0.05 eV per atom and volumes by 1.5% on average. Its competing phases and elements may have used any of our builds. Put on one zero, their energies agreed within 0.13 meV per atom in nine of ten, but about one magnetic run in fifty ended in another state."}, "notes": ["A learned potential took the relaxation's first steps, and DFT finished it. No distortion of lower symmetry was looked for, except any that an order of spins or orbitals brings, so the crystal may be unstable against one.", "The hull is built from a list of measured and predicted phases of these elements, in the same method. Most of those were relaxed by a learned potential and then loosely by DFT, which in a few left the potential's cell as it was.", "In our tests the cohesive energies of 22 transition metals missed by 0.4 eV per atom on average, and a compound carries its elements' errors in proportion.", "The states at the Fermi level are averaged over about 0.1 eV.", "A label such as Ga1 counts that element's sites, in the structure's order.", "The formation energy is relative to fcc Ce, hcp Y (ferromagnetic in r²SCAN, unlike the real metal; the moments lower that metal by about 40 meV per Y atom) and α-Ga.", "Our list of phases has no other structure of this formula, so none was compared.", "r²SCAN leaves the 4f electron of trivalent Ce at the Fermi level, which can make an insulator a metal. A partly filled 4f shell has several states in r²SCAN, and a calculation can end in one that is up to 0.1 eV per atom above the lowest.", "r²SCAN can give a metal moments that are too large, or that the real one lacks, and can choose the wrong order.", "The moment on Ce is the spin alone, without the orbital moment, which opposes the spin and is usually larger."], "caution": "Some of these results are doubtful; see the notes after them.", "values": {"formation_energy_eV_per_atom": -0.752, "energy_above_hull_meV_per_atom": 0, "cohesive_energy_eV_per_atom": 4.07, "band_gap_eV": 0.0, "states_at_fermi_level_per_eV_per_atom": 0.56, "unenhanced_sommerfeld_coefficient_mJ_per_K2_per_mol_of_atoms": 1.32, "density_g_per_cm3": 6.24, "volume_Å3_per_atom": 23.33, "magnetic_order": "antiferromagnetic", "kind_of_order_is_decided_in_this_method": false, "net_moment_μB_per_formula_unit": 0.0, "dimensions_of_bonding": 3, "is_polar": false, "nearest_neighbours_Å": {"Ga–Ga": 2.43, "Y–Ga": 3.04, "Ce–Ga": 3.25}, "neighbours": {"Ce": "12 Ga at 3.25 to 3.43 Å", "Y": "7 Ga (2 at 3.04, 1 at 3.06 and 4 at 3.09 Å) and 4 Y at 3.86 Å", "Ga1": "3 Ga (1 at 2.47 and 2 at 2.54 Å), 2 Y at 3.04 Å and 4 Ce at 3.25 Å", "Ga2": "3 Ga (2 at 2.43 and 1 at 2.47 Å) and 6 Ce (4 at 3.27 and 2 at 3.34 Å)", "Ga3": "2 Ga at 2.54 Å (110° apart), 5 Y (1 at 3.06 and 4 at 3.09 Å) and 2 Ce at 3.43 Å"}, "shortest_distances_of_other_pairs_Å": {"Ce–Y": 3.91}, "lowest_mixture_of_other_formulas": [{"formula": "CeGa2", "space_group": "I4_1/amd", "share_of_atoms": 0.6, "formation_energy_eV_per_atom": -0.733, "structure_is_by_analogy": true}, {"formula": "YGa", "space_group": "Cmcm", "share_of_atoms": 0.4, "formation_energy_eV_per_atom": -0.764, "structure_is_from": "the Materials Project"}], "energy_above_that_mixture_meV_per_atom": -6}, "structure": {"cell": {"a": 4.363, "b": 25.652, "c": 4.169}, "sites": [["Ce", "4c", 0, 0.074, 0.25], ["Y", "4c", 0, 0.7968, 0.25], ["Ga", "4c", 0, 0.3792, 0.25], ["Ga", "4c", 0, 0.4756, 0.25], ["Ga", "4c", 0, 0.6774, 0.25]], "relaxed_in": "r²SCAN", "before_relaxation": {"source": "a calculated one from the Open Quantum Materials Database", "space_group": "Cmcm", "cell": {"a": 4.331, "b": 25.817, "c": 4.22}, "sites": [["Ce", "4c", 0, 0.0734, 0.25], ["Y", "4c", 0, 0.7964, 0.25], ["Ga", "4c", 0, 0.3794, 0.25], ["Ga", "4c", 0, 0.4758, 0.25], ["Ga", "4c", 0, 0.6771, 0.25]]}}, "notes_on_the_results": {"notes": ["The relaxed crystal is itself among the listed phases, one from OQMD.", "The magnetic order is undecided, since the states that were compared may fill their orbitals differently."]}, "run_times": {"relaxation_and_ground_state": ["The learned potential PET-MAD, first guess at the structure, which DFT may not use (10 atoms): 12 s on 4 vCPUs (AMD EPYC).", "r²SCAN single point, 5 runs (10 atoms, spin-polarised): from 47 s (42 k-points) to 2.2 min (200 k-points, light settings) on 4 vCPUs, summing to 8.0 min.", "r²SCAN single point, 8 runs (spin-polarised): from 45 s (10 atoms, 270 k-points, light settings) to 4.4 min (20 atoms, 192 k-points) on 16 vCPUs (Intel Xeon), summing to 14 min.", "r²SCAN relaxation, 2 runs (spin-polarised, 5 steps): 67 s (10 atoms, 243 k-points) and 1.8 min (20 atoms, 96 k-points) on 16 vCPUs (AMD EPYC).", "r²SCAN single point (10 atoms, 144 k-points, light settings): 10 s on 4 vCPUs (Intel Xeon).", "r²SCAN single point (20 atoms, 98 k-points, spin-polarised, light settings): 69 s on 16 vCPUs (Intel Xeon).", "r²SCAN single point with band energies (20 atoms, 192 k-points, bands at 152 k-points, spin-polarised): 4.9 min on 16 vCPUs (Intel Xeon).", "Together these used 6.6 vCPU-hours."]}}